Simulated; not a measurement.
{"formula": "Cs2Cu3SnF12", "space_group": "R-3m", "property": "surface energy and band edges", "of": {"face": "(0 1 -1 5)", "terminations": ["Cs, with 2 F at 0.85 Å and Cu at 1.81 Å beneath it as cut", "2 F, with F at 0.79 Å, Cs at 1.26 Å, Cu2SnF2 at 1.37 Å and F at 1.95 Å beneath it as cut"]}, "method": {"name": "r²SCAN on a slab", "program": "dft"}, "notes": ["The cut isn't flat, but goes round some atoms.", "The cut breaks 19.4 Cs–F (3.12 to 3.58 Å) and 8.0 Cu–F (1.89 to 2.35 Å) bonds per nm², for the two new faces together.", "The slab's two sides differ, so its energy and stress are their means, and any pair of numbers is in the order of the terminations.", "The slab is bare and stoichiometric. A learned potential (PET-OMat) chose its cut.", "The values leave out spin–orbit coupling.", "The remaining notes are on the crystal's structure and ground state.", "r²SCAN can choose the wrong magnetic order, or give one to a crystal that really has none."], "caution": "Some of these results are doubtful; see the notes after them.", "structure": {"cell": {"a": 7.103, "c": 20.447}, "sites": [["Cs", "6c", 0, 0, 0.3935], ["Cu", "9d", 0.5, 0, 0.5], ["Sn", "3a", 0, 0, 0], ["F", "18h", 0.13, 0.87, 0.1825], ["F", "18h", 0.1335, 0.8665, 0.9462]], "relaxed_in": "r²SCAN", "starting_structure": "a calculated one from the Materials Project", "slab": {"atoms": 108, "thickness_A": 20.4, "surface_cell": {"a": 7.11, "b": 12.8, "gamma": 106.0}}}, "values": {"mean_surface_energy_J_per_m2": null, "ionisation_energy_eV": null, "electron_affinity_eV": null}, "ground_state": {"method": "r²SCAN", "program": "dft", "energy_above_hull_meV_per_atom": 0, "magnetic_order": "ferrimagnetic", "kind_of_order_is_decided_in_this_method": false}, "notes_on_the_results": {"notes": ["As cut, the slab has an electric field inside, from a polar cut or from charge that passes between its sides, and it wasn't relaxed. Another termination of this face needn't have one. Such a field tilts a slab's levels, and makes its energy depend on its thickness. So its figures are unreliable, and none is given as a value.", "The remaining notes are on the crystal's structure and ground state.", "The magnetic order is undecided, since the lowest states are too close to rank with confidence.", "The gap depends on the order: in r²SCAN and on the same k-points, another state, with opposed spins and no net moment, has a gap that is 0.19 eV wider.", "A non-collinear magnetic order, of which none was calculated, is likely to be lower.", "In its magnetic order, a distortion shifts atoms by up to 0.02 Å, which is averaged out in the structure that is given.", "Without a U, the gap in r²SCAN of a compound with moments on an open d shell can be several times too narrow."], "on_the_method": {"known_error": "None applies, since it gives no value."}}, "run_times": {"this_property": ["The learned potential PET-OMat, first guess at the structure, which DFT may not use (18 atoms): 7 s on 4 vCPUs (Intel Xeon).", "The learned potential PET-OMat, screening and relaxations of candidate slabs, 3 runs (at most 96 atoms): from 99 s (1 face) to 9.4 min (12 faces) on 16 vCPUs, summing to 13 min.", "r²SCAN single point, 12 runs (spin-polarised): from 15 s (18 atoms, 80 k-points) to 8.8 min (144 atoms, 6 k-points, cell with vacuum) on 16 vCPUs, summing to 29 min.", "r²SCAN single point, 2 runs (18 atoms, spin-polarised): 22 s (36 k-points) and 29 s (48 k-points) on 4 vCPUs (AMD EPYC).", "r²SCAN single point, 4 runs (spin-polarised, cell with vacuum): from 8.9 min (108 atoms, 40 k-points) to 41 min (144 atoms, 32 k-points) on 32 vCPUs, summing to 87 min.", "r²SCAN relaxation in a fixed cell, 2 runs (spin-polarised, cell with vacuum, 5 steps): 38 s (36 atoms, 9 k-points) and 1.7 min (54 atoms, 16 k-points) on 16 vCPUs.", "r²SCAN single point with band energies (54 atoms, 16 k-points, bands at 13 k-points, spin-polarised, cell with vacuum): 1.8 min on 16 vCPUs (AMD EPYC).", "r²SCAN single point with band energies (18 atoms, 3×3×3 k-mesh, bands at 1 k-point, spin-polarised): 14 s on 4 vCPUs (AMD EPYC).", "HSE06 single point with band energies (18 atoms, 3×3×3 k-mesh, bands at 1 k-point, spin-polarised): 39 s on 16 vCPUs (AMD EPYC).", "HSE06 single point (36 atoms, 9 k-points, spin-polarised, cell with vacuum): 3.1 min on 16 vCPUs (Intel Xeon).", "Together these used 60 vCPU-hours.", "These runs were for 5 cuts of its faces together."]}}